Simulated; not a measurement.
{"formula": "La2CePt3Sn3", "space_group": "Amm2", "property": "orbital make-up of the electronic states", "method": {"name": "r²SCAN, with Löwdin's projections of the states", "program": "our DFT code", "known_error": "In our tests on 61 crystals, our DFT code and VASP agreed within 0.05 eV on a centre and 1 point on a share nine times in ten, but another choice of orbitals often changes a share by 10 to 60% of itself, and typically moves a centre by 0.1 eV, or by 0.3 for an early metal's d and 0.7 for a metal's p."}, "notes": ["Our DFT code projects the states on free atoms' orbitals, made orthogonal by Löwdin's method, and our own script averages over energy, so counts and shares are approximate.", "A shell's centre is the mean energy of the middle 80% of its filled states, over all its element's atoms, and its marks are the means around their 10% and 90% points. Its count includes its share of the bonds, so a formally empty shell has one too.", "Energies are from the Fermi level, and states are counted down to −12 eV, or −17 for La 5d, Ce 5d, Sn 5s and Sn 5p. A shell may have gaps between its marks, so its centre is a mean and needn't be a level. Weight in a distant band can pull a mark far out, and the centre too.", "Densities of states are of both spins, and are converged to about 5%, except beside narrow peaks and in dips. Those at the Fermi level are averaged over about 0.1 eV, so beside a steep edge they take in its tail.", "The rest of the states lies in shells that aren't named, such as most elements' outer s, or in no orbital, as between the atoms. Most metals' empty p shells aren't projected on, so their neighbours' counts and shares take in part of that weight.", "The d shells of La and Ce are wide enough to take in part of the neighbours' states, so their weight in the filled states and at the Fermi level can be too high.", "The f shell of La is empty in the free atom, so its count is mixed in from other states, and its weight in the filled states and at the Fermi level depends much on the projection.", "These states are calculated without spin–orbit coupling, which would split Ce 4f, Pt 5d and Sn 5p.", "The remaining notes are on the crystal's structure and ground state.", "r²SCAN leaves the 4f electron of trivalent Ce at the Fermi level, which can make an insulator a metal. A partly filled 4f shell has several states in r²SCAN, and a calculation can end in one that is up to 0.1 eV per atom above the lowest.", "r²SCAN can give a metal moments that are too large, or that the real one lacks, and can choose the wrong order."], "caution": "The crystal's structure or ground state is in some doubt; see the notes after the results.", "structure": {"cell": {"a": 4.184, "b": 13.285, "c": 7.676}, "sites": [["La", "4d", 0, 0.2074, 0], ["Ce", "2a", 0, 0, 0.3762], ["Pt", "2a", 0, 0, 0.7928], ["Pt", "4e", 0.5, 0.1645, 0.2941], ["Sn", "2b", 0.5, 0, 0.0422], ["Sn", "4e", 0.5, 0.1232, 0.6677]], "relaxed_in": "r²SCAN", "starting_structure": "a calculated one from the Open Quantum Materials Database"}, "values": {"filled_shells": {"La 5d": {"electrons_per_atom": 2.2, "centre_eV": -2.97, "lower_mark_eV": -6.5, "upper_mark_eV": -0.7}, "La 4f": {"electrons_per_atom": 0.2, "centre_eV": -2.35, "lower_mark_eV": -4.4, "upper_mark_eV": -0.6}, "Ce 5d": {"electrons_per_atom": 2.2, "centre_eV": -2.99, "lower_mark_eV": -6.5, "upper_mark_eV": -0.7}, "Ce 4f": {"electrons_per_atom": 1.2, "centre_eV": -0.5, "lower_mark_eV": -2.5, "upper_mark_eV": -0.2}, "Pt 5d": {"electrons_per_atom": 8.9, "centre_eV": -3.76, "lower_mark_eV": -4.8, "upper_mark_eV": -2.5}, "Sn 5s": {"electrons_per_atom": 1.4, "centre_eV": -7.89, "lower_mark_eV": -9.8, "upper_mark_eV": -3.1}, "Sn 5p": {"electrons_per_atom": 2.7, "centre_eV": -3.13, "lower_mark_eV": -5.8, "upper_mark_eV": -0.9}}, "states_at_the_fermi_level_per_eV_per_atom": 0.27, "mean_states_per_eV_per_atom_in_ranges_from_the_fermi_level": {"−1.5 to 0 eV": 0.5, "−0.3 to 0 eV": 0.34, "0 to 0.3 eV": 0.43, "0 to 1.5 eV": 1.21}, "shares_at_the_fermi_level_percent": {"La 5d": 26, "Sn 5p": 17, "Pt 5d": 14, "Ce 5d": 12, "Ce 4f": 8, "Sn 5s": 4, "La 4f": 3, "the rest": 17}, "states_at_the_fermi_level_per_eV_per_atom_of_its_element": {"La 5d": 0.31, "La 4f": 0.032, "Ce 5d": 0.31, "Ce 4f": 0.2, "Pt 5d": 0.11, "Sn 5s": 0.032, "Sn 5p": 0.14}}, "ground_state": {"method": "r²SCAN", "program": "our DFT code", "energy_above_hull_meV_per_atom": 6, "magnetic_order": "ferromagnetic", "kind_of_order_is_decided_in_this_method": false}, "notes_on_the_results": {"notes": ["Within 1.5 eV of the Fermi level the density of states, per eV and atom and averaged over about 0.1 eV, is highest (3.12) at the upper end of that range. Within 1.5 eV of the Fermi level it is lowest (0.26) at −0.05 eV.", "The remaining notes are on the crystal's structure and ground state.", "The magnetic order is undecided, since the lowest states are too close to rank with confidence."]}, "run_times": {"this_property": ["Our DFT code, r²SCAN single point with density of states (9 atoms, 324 k-points, 1,600-point k-mesh for the density of states, spin-polarised): 4.8 min on 16 vCPUs (Intel Xeon)."]}}